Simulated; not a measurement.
{"formula": "C14H13NO5", "space_group": "P-1", "property": "orbital make-up of the electronic states", "method": {"name": "r²SCAN+rVV10, with Löwdin's projections of the states", "program": "our DFT code", "known_error": "In our tests on 61 crystals, our DFT code and VASP agreed within 0.05 eV on a centre and 1 point on a share nine times in ten, but another choice of orbitals often changes a share by 10 to 60% of itself, and typically moves a centre by 0.1 eV, or by 0.3 for an early metal's d and 0.7 for a metal's p."}, "notes": ["Our DFT code projects the states on free atoms' orbitals, made orthogonal by Löwdin's method, and our own script averages over energy, so counts and shares are approximate.", "A shell's centre is the mean energy of the middle 80% of its filled states, over all its element's atoms, and its marks are the means around their 10% and 90% points. Its count includes its share of the bonds, so a formally empty shell has one too.", "What a shell has below the lowest energy that is counted, as in the 2s bands of N, O and F, is left out, so its count can be short.", "Energies are from the valence-band top, and states are counted down to −12 eV. A shell may have gaps between its marks, so its centre is a mean and needn't be a level. Weight in a distant band can pull a mark far out, and the centre too.", "The shares of the highest filled and the lowest empty state are means over any states that are degenerate with them. Those within 0.3 eV can differ, since a flatter band nearby can outweigh that state.", "The rest of the states lies in shells that aren't named, such as most elements' outer s, or in no orbital, as between the atoms.", "The remaining notes are on the crystal's structure and ground state.", "In a crystal of molecules, the gap in r²SCAN+rVV10 was typically 35 to 45% narrower than by G₀W₀ in our tests."], "structure": {"cell": {"a": 6.89, "b": 8.633, "c": 10.363, "alpha": 100.77, "beta": 99.02, "gamma": 91.37}, "sites": [["C", "2i", 0.0143, 0.4789, 0.2399], ["C", "2i", 0.0508, 0.3917, 0.8322], ["C", "2i", 0.1284, 0.5598, 0.3771], ["C", "2i", 0.1514, 0.6232, 0.7405], ["C", "2i", 0.2389, 0.3554, 0.8598], ["C", "2i", 0.2938, 0.0188, 0.7093], ["C", "2i", 0.2988, 0.2144, 0.9226], ["C", "2i", 0.3007, 0.0119, 0.2302], ["C", "2i", 0.3397, 0.5903, 0.77], ["C", "2i", 0.3871, 0.9207, 0.6195], ["C", "2i", 0.3955, 0.456, 0.832], ["C", "2i", 0.4007, 0.1007, 0.8293], ["C", "2i", 0.3981, 0.9183, 0.1401], ["C", "2i", 0.4102, 0.09, 0.3498], ["H", "2i", 0.036, 0.6397, 0.4317], ["H", "2i", 0.0659, 0.6796, 0.1441], ["H", "2i", 0.0978, 0.2016, 0.0295], ["H", "2i", 0.1091, 0.7252, 0.6975], ["H", "2i", 0.1375, 0.0337, 0.6849], ["H", "2i", 0.1439, 0.0244, 0.2073], ["H", "2i", 0.1787, 0.4709, 0.4351], ["H", "2i", 0.2519, 0.4455, 0.1578], ["H", "2i", 0.2567, 0.6263, 0.3618], ["H", "2i", 0.307, 0.8568, 0.5257], ["H", "2i", 0.316, 0.8575, 0.0456], ["H", "2i", 0.4055, 0.2568, 1.0136], ["H", "2i", 0.4585, 0.6632, 0.7508], ["O", "2i", 0.1293, 0.162, 0.435], ["O", "2i", 0.1347, 0.1338, 0.9516], ["O", "2i", 0.1413, 0.3771, 0.1704], ["O", "2i", 0.4062, 0.2806, 0.5378], ["O", "2i", 0.4289, 0.5699, 0.1354], ["N", "2i", 0.309, 0.1845, 0.4471]], "relaxed_in": "r²SCAN+rVV10", "starting_structure": "a measured one from the Crystallography Open Database"}, "values": {"filled_shells": {"C 2p": {"electrons_per_atom": 2.7, "centre_eV": -4.49, "lower_mark_eV": -9.2, "upper_mark_eV": -0.8}, "H 1s": {"electrons_per_atom": 0.7, "centre_eV": -5.36, "lower_mark_eV": -10.0, "upper_mark_eV": -2.4}, "O 2p": {"electrons_per_atom": 4.6, "centre_eV": -3.3, "lower_mark_eV": -7.9, "upper_mark_eV": -0.6}, "N 2p": {"electrons_per_atom": 1.9, "centre_eV": -7.73, "lower_mark_eV": -8.5, "upper_mark_eV": -6.1}}, "shares_within_0.3_eV_of_the_valence_band_top_percent": {"O 2p": 56, "C 2p": 37, "H 1s": 5, "the rest": 3}, "shares_within_0.3_eV_of_the_conduction_band_bottom_percent": {"O 2p": 42, "C 2p": 29, "N 2p": 26, "H 1s": 1, "the rest": 3}, "shares_of_the_highest_filled_state_percent": {"O 2p": 50, "C 2p": 42, "H 1s": 5, "the rest": 3}, "shares_of_the_lowest_empty_state_percent": {"O 2p": 40, "C 2p": 33, "N 2p": 23, "H 1s": 1, "the rest": 3}}, "ground_state": {"method": "r²SCAN+rVV10", "program": "our DFT code", "energy_above_hull_meV_per_atom": 333, "magnetic_order": "none"}, "notes_on_the_results": {"notes": ["The remaining notes are on the crystal's structure and ground state.", "Its volume ends 5% smaller than in the measured structure from which it began. The calculation leaves out thermal and zero-point expansion."]}, "run_times": {"this_property": ["Our DFT code, r²SCAN+rVV10 single point with density of states (66 atoms, 36 k-points, 336-point k-mesh for the density of states): 2.2 min on 16 vCPUs (AMD EPYC)."]}}